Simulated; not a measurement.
{"formula": "Nb2Zn3Al", "space_group": "R-3m", "property": "surface energy and work function", "of": {"face": "(0 0 0 1)", "terminations": ["Nb, with Al at 0.49 Å beneath it as cut", "3 Zn, with Nb at 1.58 Å beneath it as cut"]}, "method": {"name": "r²SCAN on a slab", "program": "dft", "known_error": "In our r²SCAN tests, work functions were 0.2 eV too low on average and up to 0.7 (37 faces of 16 crystals), and five elements' mean surface energies within 21% of measurement; compounds' are untested."}, "notes": ["The surface stress is rough: in our test on one face of a metal, it went from 0.8 to 1.9 N/m with the mesh and the thickness.", "The cut breaks 41.5 Nb–Zn (2.94 to 2.96 Å), 13.8 Zn–Al (2.52 Å) and 4.6 Nb–Nb (3.16 Å) bonds per nm², for the two new faces together.", "The slab's two sides differ, so its energy and stress are their means, and any pair of numbers is in the order of the terminations.", "The slab is bare and stoichiometric. A learned potential (PET-OMat) chose its cut and starting positions, from which r²SCAN relaxed it, with its middle held. A reconstruction may have been missed, and no other thickness was tried."], "structure": {"cell": {"a": 5.003, "c": 12.418}, "sites": [["Nb", "6c", 0, 0, 0.3728], ["Zn", "9d", 0.5, 0, 0.5], ["Al", "3a", 0, 0, 0]], "relaxed_in": "r²SCAN", "starting_structure": "a calculated one from the Alexandria database", "slab": {"atoms": 24, "thickness_A": 16.6, "surface_cell": {"a": 5.0, "b": 5.0, "gamma": 120.0}}}, "values": {"mean_surface_energy_J_per_m2": 2.0, "work_function_eV": [4.09, 4.58], "mean_tensile_surface_stress_averaged_over_directions_N_per_m": 2.0, "outer_atoms_move_out_from_slab_middle_A": [{"Nb": -0.18}, {"Zn": -0.04}]}, "ground_state": {"method": "r²SCAN", "program": "dft", "energy_above_hull_meV_per_atom": 0, "magnetic_order": "none"}, "run_times": {"this_property": ["The learned potential PET-OMat, first guess at the structure, which DFT may not use (6 atoms): 9 s on 4 vCPUs (AMD EPYC).", "The learned potential PET-OMat, screening and relaxations of candidate slabs, 3 runs (at most 112 atoms): from 46 s (1 face) to 3.4 min (12 faces) on 16 vCPUs (AMD EPYC), summing to 5.0 min.", "r²SCAN relaxation in a fixed cell, 5 runs (cell with vacuum): from 23 s (24 atoms, 64 k-points, 5 steps) to 2.1 min (48 atoms, 36 k-points, 5 steps) on 16 vCPUs (Intel Xeon), summing to 7.2 min.", "r²SCAN single point, 7 runs: from 21 s (12 atoms, 1,216 k-points) to 2.0 min (48 atoms, 64 k-points, cell with vacuum) on 16 vCPUs, summing to 7.2 min.", "r²SCAN single point, 3 runs (6 atoms): from 39 s (1,936 k-points) to 79 s (2,299 k-points) on 4 vCPUs (Intel Xeon), summing to 3.1 min.", "Together these used 5.4 vCPU-hours.", "These runs were for 5 cuts of its faces together."]}}